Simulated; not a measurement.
{"formula": "Ag3MoO3F3", "space_group": "R3", "property": "Seebeck coefficient against doping and temperature", "of": {"carriers": "holes"}, "method": {"name": "Boltzmann equation at a constant relaxation time, on r²SCAN's bands with spin–orbit coupling", "program": "The DFT code and BoltzTraP2 26.3.1", "known_error": "In our only tests with gaps over 1 eV in r²SCAN, on three oxides and TiCoSb, whose gaps reach 2.2 eV, it fell short of all 14 measured coefficients, typically by a third."}, "notes": ["BoltzTraP2 interpolated the bands from 258 k-points that symmetry leaves distinct, and misses further points near the edges by about 1 meV.", "Each mass is that of one parabolic band with as many holes and the same conductivity or Seebeck coefficient.", "While one sign of carrier conducts, the coefficient depends on how the relaxation time changes with energy, and not on its length. The second set of values has scattering in proportion to the density of states, which in doped crystals missed measurements by more, nearly always falling short, and sometimes had the wrong sign.", "Doping only moves the Fermi level in the static crystal's bands, which is crude at 10²¹ per cm³. Phonon drag and polarons are left out, and whether the crystal can be so doped or so heated isn't calculated.", "The remaining notes are on the crystal's structure and ground state.", "r²SCAN puts Cu's and Ag's filled d levels too high, so such a compound's gap is typically 0.8 to 1.5 eV too narrow, and can close."], "caution": "Some of these results are doubtful; see the notes after them.", "values": {"net_doping_per_cm3": [1e+18, 1e+19, 1e+20, 1e+21], "seebeck_coefficient_microvolt_per_K": {"300 K": [713, 514, 317, 133], "600 K": [782, 584, 386, 190], "900 K": [816, 618, 419, 221]}, "seebeck_coefficient_with_scattering_by_density_of_states_microvolt_per_K": {"300 K": [677, 478, 280, 83], "600 K": [741, 543, 345, 149], "900 K": [782, 583, 385, 188]}, "seebeck_coefficient_by_axis_microvolt_per_K": {"a": {"300 K": [712, 514, 317, 132], "600 K": [780, 582, 384, 188], "900 K": [812, 614, 416, 217]}, "c": {"300 K": [732, 534, 338, 166], "600 K": [866, 668, 471, 283], "900 K": [919, 721, 523, 326]}}, "conductivity_over_relaxation_time_1e18_per_ohm_m_s": {"300 K": [0.0082, 0.082, 0.81, 7.2], "600 K": [0.0059, 0.058, 0.58, 5.3], "900 K": [0.0042, 0.042, 0.42, 3.9]}, "conductivity_over_relaxation_time_by_axis_1e18_per_ohm_m_s": {"a": {"300 K": [0.012, 0.12, 1.2, 11], "600 K": [0.0086, 0.086, 0.85, 7.7], "900 K": [0.0061, 0.061, 0.61, 5.6]}, "c": {"300 K": [0.00036, 0.0036, 0.036, 0.35], "600 K": [0.00038, 0.0038, 0.038, 0.39], "900 K": [0.00044, 0.0044, 0.044, 0.45]}}, "fermi_level_below_the_valence_band_top_eV": {"300 K": [-0.16, -0.1, -0.04, 0.04], "600 K": [-0.37, -0.26, -0.14, 0.0], "900 K": [-0.61, -0.43, -0.25, -0.06]}, "conductivity_mass_in_electron_masses": {"300 K": [3.4, 3.4, 3.5, 3.9], "600 K": [4.8, 4.8, 4.9, 5.3], "900 K": [6.6, 6.7, 6.7, 7.2]}, "seebeck_mass_in_electron_masses": {"300 K": [5.5, 5.5, 5.4, 5.1], "600 K": [4.7, 4.7, 4.7, 4.4], "900 K": [4.1, 4.1, 4.0, 3.8]}, "highest_power_factor_over_relaxation_time_1e10_W_per_m_K2_s": {"300 K": 13, "600 K": 19, "900 K": 19}, "doping_at_that_power_factor_per_cm3": {"300 K": 6e+20, "600 K": 1e+21, "900 K": 1e+21}, "seebeck_coefficient_at_that_power_factor_microvolt_per_K": {"300 K": 166, "600 K": 190, "900 K": 221}, "gap_of_these_bands_eV": 2.05}, "structure": {"cell": {"a": 5.918, "c": 13.725}, "sites": [["Ag", "3a", 0, 0, 0], ["Ag", "3a", 0, 0, 0.2258], ["Ag", "3a", 0, 0, 0.4858], ["Mo", "3a", 0, 0, 0.7522], ["O", "9b", 0.0285, 0.2842, 0.8062], ["F", "9b", 0.0928, 0.6929, 0.313]], "relaxed_in": "r²SCAN", "starting_structure": "a calculated one from the Open Quantum Materials Database"}, "ground_state": {"method": "r²SCAN", "program": "dft", "energy_above_hull_meV_per_atom": 0, "magnetic_order": "none"}, "notes_on_the_results": {"notes": ["The bands have a gap of 2.05 eV, against a gap of 2.13 eV without spin–orbit coupling.", "Within 0.3 eV of their top, the valence bands have maxima at a point near k = (0.63, −0.32, 0.52) (2 valleys, in one spin–orbit branch), at a point near k = (0.64, −0.33, 0.62) (2 valleys, in one spin–orbit branch, 0.08 eV lower), at the zone-boundary point k = (0, 0, 1.5) (one valley, in one spin–orbit branch, 0.22 eV lower), at the zone-boundary point k = (0.5, 0, 0.5) (3 valleys, 0.24 eV lower) and further off at other points. Here k is in the reciprocal axes of the conventional cell. Valleys with a barrier of under 15 meV between them count as one. Where the coupling parts the spins, a valley that is named for a point may lie beside it.", "The values without an axis are for grains of all orientations side by side. It can conduct under 5% as well along c as it does at best, so the coefficient there is of little use.", "The highest power factor is sought among the dopings of 10¹⁷ to 10²¹ per cm³ that give the coefficient the carriers' own sign, and leave the Fermi level within 0.5 eV of the gap. At 600 and 900 K it is still rising at one of those limits."]}, "run_times": {"this_property": ["r²SCAN+SOC single point with band energies, 2 runs (10 atoms, 4×4×4 k-mesh): 11 s (bands at 60 k-points) and 37 s (bands at 238 k-points) on 16 vCPUs (AMD EPYC).", "BoltzTraP2, band interpolation and Boltzmann transport (10 atoms, 26 bands, 258 irreducible k-points): 10 s on 4 vCPUs (AMD EPYC).", "BoltzTraP2, band interpolation and search for valleys (10 atoms, 26 bands, 258 irreducible k-points): 3 s on 4 vCPUs (AMD EPYC).", "Together these used 14 vCPU-minutes."]}}